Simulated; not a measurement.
{"formula": "Ba3Zn11", "space_group": "Immm", "property": "optical response and colour of a metal", "method": {"name": "r²SCAN", "program": "dft", "known_error": "In our tests on 21 metals, its reflectance near 633 nm missed the measured one by 4 percentage points in the median, but by 19 to 28 in copper, TiN and AuAl₂, and in an earlier test by 38 in VN."}, "notes": ["The spectrum is that of independent particles, without local fields or spin–orbit coupling. The free electrons' damping isn't calculated, but taken as 0.1 eV. The transitions between bands are smeared by 0.1 eV, and their lifetimes, which would smooth peaks and dips, are left out.", "A reflectance is a flat surface's at normal incidence, and the colour is that of its mirror reflection in daylight. They and ε are means over polarisations. The film is free-standing and has that mean ε, and the sunlight is AM1.5G. The sphere is far smaller than the wavelength, and a value for a range is a mean over photon energy.", "The lowest plasmon is taken as the first energy at which ε₁ rises through zero with an ε₂ under 2, or under 5 if that zero is sharp. The strongest peak of energy loss can lie far higher. Over 8 eV ε₁ often grazes zero, so the plasmon can be many eV wide, and another zero could have counted. Its energy hasn't been tested against measurement."], "caution": "The crystal's structure or ground state is in some doubt; see the notes after the results.", "values": {"unscreened_plasma_energy_of_free_electrons_eV": 3.52, "least_unscreened_plasma_energy_over_polarisations_eV": 2.57, "polarisation_of_plasmon_and_onset": "along a", "lowest_plasmon_eV": 10.2, "interband_onset_eV": null, "reflectance_percent": {"450 nm": 61, "550 nm": 60, "633 nm": 62, "650 nm": 62}, "permittivity_at_633_nm": {"ε1": -7.8, "ε2": 20}, "interband_ε2": {"0.5 eV": 79, "0.75 eV": 65, "1 eV": 39, "1.25 eV": 30, "1.5 eV": 26, "2 eV": 19, "3 eV": 10, "5 eV": 3.5}, "plasmonic_quality_−ε1/ε2_at_633_nm": 0.39, "colour_CIELAB": {"L*": 82, "a*": 1, "b*": 0, "C*": 1}, "sunlight_absorbed_by_an_opaque_piece_percent": 35, "daylight_through_a_10_nm_film_percent": 24, "width_of_hyperbolic_range_eV": 0.0, "absorption_of_a_small_sphere_in_water_um2_per_um3": {"400 to 700 nm": 17, "700 to 1350 nm": 4.7}, "mean_interband_ε2_from_800_to_2500_nm": 46}, "structure": {"cell": {"a": 4.428, "b": 9.119, "c": 15.772}, "sites": [["Ba", "2a", 0, 0, 0], ["Ba", "4i", 0, 0, 0.2771], ["Zn", "2d", 0.5, 0, 0.5], ["Zn", "4h", 0, 0.1566, 0.5], ["Zn", "8l", 0, 0.2968, 0.1085], ["Zn", "8l", 0, 0.3483, 0.3701]], "relaxed_in": "r²SCAN", "starting_structure": "a guess, made by putting other elements into a known structure and scaling its cell"}, "ground_state": {"method": "r²SCAN", "program": "dft", "energy_above_hull_meV_per_atom": 88, "magnetic_order": "none"}, "notes_on_the_results": {"notes": ["The free electrons' plasma energy is 3.52 eV (4.4 along a, 3.3 along b and 2.6 along c). The plasmon is given for light polarised along a, where the crystal conducts best. With the transitions between bands, the lowest plasmon lies at 10.20 eV, where that polarisation's ε₁ rises through zero and ε₂, with the free electrons' part, is 0.70.", "For light polarised along a, the ε₂ of the transitions between bands is already over 1 at 0.3 eV, the lowest energy that is looked at, so no onset is given. A clear window, in which it stays under 1 just above the plasmon, is looked for only where the plasmon lies under 5 eV.", "At 633 nm, by axis, ε is −13 + 17i along a, −7.8 + 25i along b and −2.3 + 18i along c. Depending on the polarisation, it reflects 69% along a, 64% along b and 54% along c, a contrast of 15 points.", "The absorption of a small sphere of it in water has no strong, clear peak between 0.5 and 5 eV, but rises to 167 μm² per μm³ by 5 eV. The sphere's plasmon needs ε₁ near −3.5 and a small ε₂.", "From 0.34 eV to 0.72 eV, ε₁ is negative for one polarisation and positive for another, and that is the widest of several such stretches. But to count as hyperbolic it has to be larger in size than ε₂ in both, and no such range is 0.05 eV wide. Within that stretch it comes nearest at 0.45 eV, where ε is −55 + 116i along a, −26 + 97i along b and 14 + 68i along c.", "The remaining notes are on the crystal's structure and ground state.", "The crystal's relaxation moved far from the starting structure.", "Started from a learned potential's guess instead, DFT relaxes the crystal into another form, with space group Immm and 22.56 Å³ per atom, which is 26 meV per atom lower.", "Another structure of this formula, one from Alexandria in space group Immm too but with its atoms arranged differently, lies 25 meV per atom below the crystal."]}, "run_times": {"this_property": ["r²SCAN single point with independent-particle optics (14 atoms, 225 k-points, 188 bands, k·p interpolation between the k-points): 3.1 min on 4 vCPUs (AMD EPYC)."]}}